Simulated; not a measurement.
{"formula": "AgMnIrCl6", "space_group": "P-31c", "property": "Bader charges", "method": {"name": "r²SCAN+U (U = 1.7 eV on Mn), with Bader's analysis of the density", "program": "our DFT code", "known_error": "In our tests on over 100 crystals, our DFT code's and VASP's mean charges of an element differed by 0.01 e in the median, and by about 0.3 e at most, in perchlorates, where our DFT code's match a calculation with all the electrons."}, "notes": ["A Bader charge is not an oxidation state: in a salt it's usually smaller, and in an alloy it also counts how the atoms share the space.", "Our own script averages the atoms' charges, and gives any maximum of the density on a bond between two like atoms of a non-metal or metalloid to those atoms.", "The values leave out spin–orbit coupling.", "The remaining notes are on the crystal's structure and ground state.", "In our tests on five chlorides and bromides, the gap in r²SCAN with a U was up to 1.5 eV too narrow.", "With spin–orbit coupling a gap in r²SCAN+U is usually too narrow, so it needn't be nearer the real one than the gap without.", "r²SCAN+U can choose the wrong magnetic order, or give one to a crystal that really has none."], "caution": "The crystal's structure or ground state is in some doubt; see the notes after the results.", "structure": {"cell": {"a": 6.306, "c": 11.825}, "sites": [["Ag", "2b", 0, 0, 0], ["Mn", "2c", "1/3", "2/3", 0.25], ["Ir", "2d", "2/3", "1/3", 0.25], ["Cl", "12i", 0.0217, 0.3675, 0.6346]], "relaxed_in": "r²SCAN+U (U = 1.7 eV on Mn)", "starting_structure": "a calculated one from the Alexandria database"}, "values": {"mean_charges_e": {"Ag": 0.67, "Mn": 1.45, "Ir": 1.05, "Cl": -0.53}, "mean_basin_volumes_Å3": {"Ag": 19.9, "Mn": 11.4, "Ir": 14.9, "Cl": 26.2}}, "ground_state": {"method": "r²SCAN+U", "program": "our DFT code", "energy_above_hull_meV_per_atom": 15, "magnetic_order": "antiferromagnetic", "kind_of_order_is_decided_in_this_method": false}, "notes_on_the_results": {"notes": ["The remaining notes are on the crystal's structure and ground state.", "The magnetic order is undecided, since the lowest states are too close to rank with confidence.", "The gap depends on the order: in r²SCAN+U and on the same k-points, another state, with a net moment of 5.0 μB per formula unit, has a gap that is 0.11 eV narrower."]}, "run_times": {"this_property": ["Our DFT code, r²SCAN+U single point with Bader charges (18 atoms, 144 k-points, spin-polarised): 84 s on 16 vCPUs (Intel Xeon)."]}}